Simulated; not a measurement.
{"film": "amorphous InGaZnO₄", "defect": "one added H", "method": "Plane-wave PAW DFT in VASP 6.6.1, with the potentials In_d, Ga_d_GW, Zn, O and H, at 450 eV, in a periodic amorphous cell of about 72 metal atoms, made self-consistent at the one k-point (¼, ¼, ¼). Each run begins with a rough one in PBEsol, which in a charged cell gives a BRMIX warning, as it starts from neutral atoms. Every run is a single point at a structure that r²SCAN relaxed in our DFT code, in a cell that a learned potential had quenched. A defect's structure is a minimum from a search about one site. It needn't be the lowest there, nor its charge the stable one. The cell has one defect for about 100 O, and a uniform background cancels any charge. Its O are matched to the perfect film's by the least movement, which also names any vacant site, and a distance from the defect is from the nearest of that site and its H. r²SCAN and LAK are meta-GGAs, and HSE06 is a screened hybrid. A quadrupole coupling, as NMR sees it, is C_Q = eQV_zz/h, where V_zz is the largest principal value in size of the electric field gradient at the nucleus, with the atoms at rest and no spin. η is that tensor's asymmetry, from 0 to 1, and near 1 the sign of C_Q means little. Q is 2.85783 for ²H, −25.58 for ¹⁷O, 772 for ¹¹⁵In, 107 for ⁷¹Ga and 122 for ⁶⁷Zn, in mb (Pyykkö, Mol. Phys. 116, 1328, 2018), the last good to 8%. The cores are frozen, so their polarisation is left out. The atoms described are any H, any hydroxyl's O, the nearest metal to any H on metal and, where electrons are trapped, the nearby metal or pair of metals whose spheres gain most s electrons in r²SCAN. Beside an H, those must also match the metals that hold the electrons in our DFT code. If that leaves no O or no metal, the most changed one is added, which is that within 4 Å whose 1s level the defect moves most, up or down. In, Ga and Zn count as bonded to O within 2.65, 2.35 and 2.5 Å, and to H within 2.45, 2.2 and 2.25, and H to O within 1.3.", "film's_making": "The film is modelled by 8 cubic, periodic and stoichiometric cells of 168 atoms, with no surface and no hydrogen of their own. A learned potential cooled each from a melt, at 10 K/ps from 1,900 to 700 K, at no pressure. r²SCAN relaxed the cells to zero pressure, though a cube keeps a shear stress of about 1 GPa, and aged them: it put a vacancy (neutral, and +2) or a proton at each O, or a hydride beside each metal atom, relaxed, undid that and relaxed again, and kept any form that was over 0.04 eV lower with no O–O or metal–metal bond. A wider search can still find lower ones. A sputtered or ALD film isn't made so, and its structure may differ.", "known_errors": "Against PySCF's r²SCAN with all electrons in 11 small molecules, the gradients at In, Ga and Zn were on average 10 to 12% too small with the usual potentials, and 2 to 4% with semicore ones, which free the next s and p shells. With either they were about 4% too small at O, and 3% too large at H. In four cells of amorphous InGaZnO₄, semicore potentials raised In's by 10%, Ga's by 9% and Zn's by 4%. No value here is corrected for that. In five defects' cells with the usual potentials, a cutoff of 600 eV or four k-points moved an element's in r²SCAN by under 1% on average. No larger cell was tried, and no second code has repeated a film.", "lab_check": "Against seven measured couplings of Zn, Ga and O in crystalline oxides and hydroxides, r²SCAN's median miss was 20%, which misses our bar of 15%, LAK's 20% and HSE06's 18%. r²SCAN's were 20 to 26% too small at three Ga, 43% at the one Zn, and up to 17% too large at three O. With semicore potentials, which we tried afterwards, its median miss was 18%. We found none at In or H, or in a film.", "series": "Quadrupole couplings: added H atoms in amorphous InGaZnO₄", "cell": {"name": "cell 5, site 159", "atoms_with_no_defect": "In24 Ga24 Zn24 O96", "side_Å": 12.84, "film's_density_g/cm³": 5.84}, "charge": "+1", "hydrogen_is": "a hydroxyl", "atoms_within_4_Å_of_the_defect_or_described_below,_by_their_numbers_in_this_cell,_xyz_in_Å": "H 168: 0.00 0.00 0.00; O 78: -0.79 0.01 -0.62; O 101: 1.61 0.04 0.69; Ga 35: -2.25 -1.00 -0.05; Zn 64: 0.01 -0.70 -2.41; Zn 68: 1.93 1.58 -0.48; Zn 57: -1.64 1.92 -0.65; O 160: 1.79 0.07 -1.98; O 81: 0.33 2.67 -0.78; Ga 38: 1.72 -0.06 2.50; In 0: 2.66 -1.40 -0.69; O 157: -1.60 -2.65 0.51; O 128: -2.76 -0.26 1.53; O 116: 1.37 -2.98 0.01; O 113: -0.46 -2.60 -2.22; Ga 40: -0.31 -3.45 -0.59; O 73: -1.90 2.81 0.98; O 159: 0.24 -0.69 3.45; Zn 48: -1.67 -0.57 3.14; In 15: 0.05 3.43 1.26; O 100: 0.51 2.28 2.93; O 149: -3.34 -1.36 -1.47; O 82: -1.14 -0.06 -3.81; O 115: -3.26 1.58 -1.68", "nuclei": [{"nucleus": "²H of atom 168", "is": "a hydroxyl's H", "neighbours_(and_how_many_O_each_metal_has)": "nearest O at 1.000 and 1.76 Å; its O has Ga at 1.87 Å (4 O), Zn at 2.09 Å (4 O), Zn at 2.09 Å (4 O)", "C_Q_MHz": {"r²SCAN": 0.195, "LAK": 0.193, "HSE06": 0.195}, "η": {"r²SCAN": 0.03, "LAK": 0.03, "HSE06": 0.03}}, {"nucleus": "¹⁷O of atom 78", "is": "a hydroxyl's O", "neighbours_(and_how_many_O_each_metal_has)": "Ga at 1.87 Å (4 O), Zn at 2.09 Å (4 O), Zn at 2.09 Å (4 O); H at 1.000 Å", "from_the_defect_Å": 1.0, "in_the_perfect_film": "Ga at 1.79 Å (4 O), Zn at 1.91 Å (4 O), Zn at 1.93 Å (4 O)", "moved_from_there_Å": 0.15, "in_the_perfect_film_in_r²SCAN": {"C_Q_MHz": 4.03, "η": 0.21}, "C_Q_MHz": {"r²SCAN": -4.97, "LAK": -5.21, "HSE06": -5.02}, "η": {"r²SCAN": 0.28, "LAK": 0.27, "HSE06": 0.3}}, {"nucleus": "⁷¹Ga of atom 35", "is": "the most changed metal within 4 Å", "neighbours": "O at 1.82, 1.82, 1.86 and 1.87 Å; nearest metal Zn at 3.05 Å", "from_the_defect_Å": 2.47, "in_the_perfect_film": "O at 1.79, 1.84, 1.86 and 1.88 Å; nearest metal Zn at 2.88 Å", "moved_from_there_Å": 0.09, "in_the_perfect_film_in_r²SCAN": {"C_Q_MHz": 19.0, "η": 0.33}, "C_Q_MHz": {"r²SCAN": -17.6, "LAK": -17.8, "HSE06": -18.5}, "η": {"r²SCAN": 0.07, "LAK": 0.08, "HSE06": 0.07}}], "other_atoms_within_4_Å": {"columns": "the atom (and its neighbours), its distance from the defect in Å, C_Q in MHz in the perfect film in r²SCAN, the same here in r²SCAN, LAK and HSE06, and η here in r²SCAN", "rows": ["O 101 (InGaZn) 1.76 5.50 -3.22 -2.96 -3.43 0.83", "Zn 64 (4 O) 2.51 -8.3 22.6 23.2 23.2 0.28", "Zn 68 (4 O) 2.54 24.2 26.1 26.6 26.6 0.34", "Zn 57 (4 O) 2.61 33.4 30.2 30.7 30.9 0.62", "O 160 (In2Zn2) 2.66 -3.28 3.27 3.11 -3.38 0.99", "O 81 (InZn3) 2.80 3.47 3.47 3.24 3.60 0.46", "Ga 38 (4 O) 3.04 21.7 20.5 20.7 21.2 0.34", "In 0 (6 O) 3.08 151 -184 -182 -194 0.86", "O 157 (Ga3) 3.14 5.68 5.66 5.30 5.88 0.36", "O 128 (InGaZn) 3.17 3.95 3.94 3.77 4.05 0.73", "O 116 (In2Ga) 3.28 4.97 4.99 4.55 5.28 0.38", "O 113 (GaZn3) 3.45 -2.28 -2.59 -2.49 -2.69 0.16", "Ga 40 (4 O) 3.51 8.8 9.4 9.5 9.9 0.77", "O 73 (InZn2) 3.53 2.75 3.30 2.99 3.48 0.37", "O 159 (Ga2Zn) 3.53 5.21 5.12 4.81 5.33 0.43", "Zn 48 (4 O) 3.60 24.2 24.8 25.2 25.0 0.10", "In 15 (5 O) 3.66 189 215 211 228 0.47", "O 100 (InGaZn) 3.75 3.11 -2.67 -2.45 -2.83 0.78", "O 149 (InGaZn2) 3.90 -1.90 -2.63 -2.57 -2.69 0.12", "O 82 (InGaZn) 3.98 3.64 3.89 3.60 4.12 0.47", "O 115 (In2Zn2) 4.00 2.08 -2.38 -2.29 -2.36 0.94"]}, "run_times": ["r²SCAN ground state, with core levels and field gradients, in VASP, 2 runs (168 to 169 atoms): 499 to 502 s each on 16 vCPUs (AMD EPYC, Intel Xeon).", "LAK ground state, with core levels and field gradients, in VASP (169 atoms): 971 s on 16 vCPUs (Intel Xeon).", "HSE06 ground state, with core levels and field gradients, in VASP (169 atoms): 2,975 s on 16 vCPUs (Intel Xeon)."]}